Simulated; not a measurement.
{"material": "amorphous Al₆₀Hf₄₀ oxynitride with 30% N", "family": "amorphous high-κ oxides", "design": {"base": "Al", "second": "Hf", "second_percent": 40, "third": null, "third_percent": 0, "fourth": null, "fourth_percent": 0, "nitrogen": 30}, "nominal_atomic_percent": {"Al": 24.21, "Hf": 16.14, "N": 17.89, "O": 41.75}, "method": "One cell of this glass, which learned potentials quenched from the melt and DFT then relaxed. One cell's values scatter about the glass's. Springs kept the hot anions from pairing. So fast a quench leaves more disorder than a real glass has, and the composition may really crystallise or unmix. VASP then calculated the cells in r²SCAN+rVV10 at one k-point, without spin. A cell counts as relaxed if no force is over 0.15 eV/Å. A learned potential proposes how the ions follow a strain or a field, and directions in which it slides are pinned. That can leave one cell's modulus a fifth too high. The moduli are Voigt's averages, an upper bound. Neighbours are counted within 1.32 times the cation's usual distance to its three nearest anions, and their means are over the cations. The mean bond length averages each kind of bond's median. The formation energy is from the elements' crystals and molecules, whose runs had their own cutoff and k-meshes, with no correction. The electrons' responses are plain r²SCAN's. The spectrum is of independent electrons on a finer mesh, with the empty bands raised by HSE06's shift. Tauc's line is fitted where α is 30,000 to 200,000 per cm, and no gap is given where it ends well below the cells' lowest transitions. The index is at 633 nm, from ε∞ in a finite field, with that spectrum's dispersion.", "check_against_measurements": {"summary": "Against measurements on dense films and bulk glasses of oxides and oxynitrides, this method's mean error, and its root-mean-square error in a change, were: density 1% low and 5% (45 cases); Young's modulus 18% low and 21% (29 cases); index 1% high and 3% (34 cases); dielectric constant κ 3% low and 37% (76 cases); Tauc gap 13% low and 23% (31 cases, and 1 with no value). Over amorphous materials of all sorts, they were 1% high and 2% for 50 bond lengths, and 1% high and 13% for 53 coordination numbers. No formation energy or thermal conductivity was compared.", "properties": {"density": {"bar": "met", "least_change_taken_as_resolved": "12%"}, "Young's modulus": {"bar": "missed, with an error in a change of 21% (23% among films), against a bar of 11% and 64% for predicting no change", "least_change_taken_as_resolved": "26%"}, "refractive index": {"bar": "missed, with an error in a change of 4.1% among films, against a bar of 3.5% and 19% for predicting no change", "least_change_taken_as_resolved": "7%"}, "dielectric constant κ": {"bar": "missed, with an error in a change of 37% (45% among films), against a bar of 15% and 90% for predicting no change", "least_change_taken_as_resolved": "57%"}, "Tauc gap": {"bar": "missed, with an error in a change of 23%, against a bar of 9% and 39% for predicting no change", "least_change_taken_as_resolved": "26%"}, "mean bond length": {"bar": "missed, with an error in a change of 2.7% among films, against a bar of 2% and 22% for predicting no change", "least_change_taken_as_resolved": "4%"}, "mean coordination number": {"bar": "missed, with an error in a change of 13% (15% among films), against a bar of 10% and 69% for predicting no change", "least_change_taken_as_resolved": "17%"}}}, "atoms_in_the_cell": {"Al": 23, "Hf": 16, "N": 17, "O": 41}, "density_g_per_cm3": 6.407, "youngs_modulus_gpa": 161.543, "mean_coordination": 5.077, "mean_bond_length_angstrom": 1.977, "formation_energy_ev_per_atom": -2.823, "static_dielectric_constant": 14.335, "refractive_index": 2.043, "tauc_gap_ev": 4.355, "bulk_modulus_gpa": 151.563, "shear_modulus_gpa": 61.081, "electronic_dielectric_constant": 4.033, "hse06_gap_between_levels_at_gamma_ev": 4.198, "failures": [], "structure_from_the_learned_potential": {"cubic_cell_side_angstrom": 10.433, "positions_angstrom": {"Al": [[3.302, 5.899, 2.218], [8.264, 9.344, 5.737], [1.512, 5.697, 4.862], [6.079, 0.095, 4.788], [3.294, 0.412, 6.39], [7.178, 4.398, 6.369], [9.96, 6.577, 2.76], [9.115, 9.71, 9.629], [8.212, 1.762, 4.682], [6.182, 6.939, 6.49], [0.212, 0.499, 6.582], [8.341, 4.088, 3.291], [1.699, 0.566, 3.818], [8.325, 2.215, 7.94], [0.581, 8.516, 4.994], [4.163, 5.464, 5.154], [2.64, 0.962, 1.413], [6.325, 5.373, 1.227], [9.127, 4.527, 10.311], [9.969, 3.666, 5.868], [1.229, 5.179, 7.539], [6.36, 4.75, 8.971], [5.214, 2.378, 8.026]], "Hf": [[5.343, 0.723, 0.408], [0.067, 9.158, 1.718], [9.174, 7.139, 7.667], [5.223, 2.997, 3.027], [2.519, 3.062, 5.634], [1.178, 6.558, 10.105], [7.275, 8.764, 2.186], [3.138, 7.605, 7.179], [0.72, 3.709, 2.397], [3.871, 8.569, 3.823], [6.358, 9.523, 8.171], [4.64, 7.784, 0.147], [0.643, 2.539, 9.04], [2.02, 9.674, 9.444], [8.687, 1.548, 1.125], [3.399, 3.735, 0.211]], "N": [[9.999, 9.159, 6.336], [2.005, 4.927, 1.351], [9.472, 4.978, 2.181], [9.32, 1.8, 6.344], [8.132, 8.638, 8.626], [5.636, 0.874, 8.937], [8.748, 9.96, 1.052], [8.286, 3.835, 5.066], [1.753, 1.036, 5.549], [2.667, 5.508, 6.389], [6.797, 3.212, 7.69], [4.129, 2.134, 1.457], [2.86, 7.691, 9.468], [6.83, 10.246, 6.439], [0.906, 3.98, 4.505], [3.995, 3.707, 4.431], [3.893, 7.591, 1.954]], "O": [[9.659, 6.085, 9.627], [3.842, 2.017, 6.972], [7.772, 7.603, 5.989], [1.102, 3.325, 7.19], [3.55, 10.138, 0.234], [2.301, 8.381, 5.379], [7.305, 5.813, 7.7], [10.102, 3.025, 0.544], [8.078, 10.342, 4.215], [9.314, 3.549, 8.725], [0.715, 7.268, 1.583], [6.078, 9.249, 0.461], [0.86, 0.648, 8.291], [1.163, 0.115, 0.792], [4.616, 4.767, 1.672], [5.532, 6.061, 10.046], [3.002, 10.228, 2.905], [8.862, 1.087, 9.336], [2.972, 6.159, 3.907], [6.749, 6.973, 1.766], [0.321, 6.872, 4.337], [6.813, 1.723, 1.359], [5.808, 9.26, 3.468], [5.798, 5.299, 5.81], [8.992, 2.329, 3.02], [5.203, 7.83, 7.819], [3.033, 9.645, 7.643], [4.638, 7.34, 5.461], [6.363, 1.788, 4.249], [7.374, 4.451, 0.024], [4.738, 3.768, 9.119], [6.744, 4.292, 2.658], [10.073, 5.322, 6.663], [2.227, 2.17, 10.203], [4.361, 10.225, 5.188], [0.22, 8.719, 9.883], [1.651, 4.677, 9.233], [1.521, 1.848, 2.629], [0.991, 6.998, 7.907], [9.014, 8.024, 2.829], [0.535, 9.682, 3.625]]}}, "structure_relaxed_by_dft": {"cubic_cell_side_angstrom": 10.424, "positions_angstrom": {"Al": [[3.309, 5.894, 2.213], [8.247, 9.328, 5.746], [1.523, 5.7, 4.85], [6.072, 0.084, 4.772], [3.292, 0.409, 6.377], [7.184, 4.406, 6.362], [9.951, 6.568, 2.752], [9.1, 9.696, 9.632], [8.202, 1.78, 4.687], [6.183, 6.944, 6.502], [0.212, 0.507, 6.582], [8.345, 4.087, 3.275], [1.698, 0.549, 3.811], [8.333, 2.227, 7.946], [0.566, 8.506, 4.99], [4.168, 5.467, 5.154], [2.625, 0.97, 1.395], [6.316, 5.364, 1.215], [9.127, 4.541, 10.367], [9.965, 3.665, 5.864], [1.226, 5.172, 7.532], [6.366, 4.736, 8.958], [5.225, 2.371, 8.008]], "Hf": [[5.335, 0.731, 0.419], [0.063, 9.148, 1.714], [9.179, 7.123, 7.678], [5.24, 3.004, 3.009], [2.53, 3.069, 5.63], [1.203, 6.536, 10.128], [7.263, 8.755, 2.177], [3.119, 7.595, 7.182], [0.736, 3.693, 2.387], [3.855, 8.546, 3.819], [6.339, 9.504, 8.187], [4.648, 7.777, 0.13], [0.654, 2.561, 9.037], [2.005, 9.675, 9.433], [8.676, 1.555, 1.113], [3.409, 3.738, 0.194]], "N": [[9.988, 9.157, 6.343], [2.002, 4.942, 1.333], [9.462, 4.969, 2.123], [9.308, 1.808, 6.344], [8.113, 8.607, 8.637], [5.639, 0.88, 8.937], [8.721, 9.958, 1.058], [8.283, 3.838, 5.05], [1.75, 1.039, 5.544], [2.671, 5.47, 6.375], [6.806, 3.215, 7.683], [4.114, 2.143, 1.462], [2.852, 7.692, 9.459], [6.783, 10.196, 6.441], [0.895, 3.984, 4.486], [3.99, 3.723, 4.403], [3.893, 7.587, 1.933]], "O": [[9.684, 6.072, 9.627], [3.845, 2.016, 6.954], [7.778, 7.585, 5.98], [1.09, 3.327, 7.165], [3.538, 10.151, 0.216], [2.284, 8.365, 5.378], [7.313, 5.815, 7.706], [10.114, 3.01, 0.556], [8.05, 10.341, 4.235], [9.315, 3.552, 8.754], [0.724, 7.263, 1.592], [6.07, 9.251, 0.453], [0.875, 0.665, 8.282], [1.141, 0.124, 0.786], [4.612, 4.756, 1.664], [5.509, 6.031, 10.027], [2.982, 10.195, 2.881], [8.849, 1.08, 9.328], [2.985, 6.182, 3.901], [6.744, 6.968, 1.727], [0.314, 6.859, 4.336], [6.798, 1.739, 1.384], [5.795, 9.236, 3.464], [5.789, 5.302, 5.833], [8.999, 2.331, 3.014], [5.197, 7.8, 7.843], [3.03, 9.632, 7.626], [4.633, 7.343, 5.477], [6.352, 1.793, 4.26], [7.367, 4.438, 0.028], [4.735, 3.755, 9.093], [6.747, 4.312, 2.657], [10.056, 5.317, 6.674], [2.225, 2.174, 10.216], [4.341, 10.23, 5.153], [0.213, 8.709, 9.88], [1.674, 4.65, 9.215], [1.517, 1.839, 2.63], [1.018, 6.984, 7.896], [8.999, 8.01, 2.814], [0.52, 9.671, 3.625]]}}, "run_times": ["melt and quench on the learned potential PET-MAD-S 1.6 (with VASP's single points, to correct its pressure), 6 runs (97 to 104 atoms): 5,313 to 10,399 s each on 4 vCPUs (AMD EPYC).", "r²SCAN+rVV10 relaxation in VASP, 6 runs (97 to 104 atoms): 210 to 437 s each on 16 vCPUs (AMD EPYC, Intel Xeon).", "r²SCAN response to a field in VASP, 4 runs (97 to 99 atoms): 1,182 to 1,620 s each on 16 vCPUs (AMD EPYC).", "r²SCAN+rVV10 force constants in VASP, 4 runs (97 to 99 atoms): 464 to 865 s each on 16 vCPUs (AMD EPYC, Intel Xeon).", "r²SCAN+rVV10 elastic constants in VASP, 6 runs (97 to 104 atoms): 791 to 1,166 s each on 16 vCPUs (AMD EPYC).", "HSE06 levels in VASP, 4 runs (97 to 99 atoms): 97 to 250 s each on 16 vCPUs (AMD EPYC, Intel Xeon).", "r²SCAN optical spectrum in VASP, 4 runs (97 to 99 atoms): 517 to 623 s each on 16 vCPUs (AMD EPYC, Intel Xeon)."]}